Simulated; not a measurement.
{"step": "SiI3N(C(CH3)(NCH(CH3)2))(CH(CH3)2)* → iPr-amd* + SiI3*", "abbreviations": {"iPr-amd": "N,N'-diisopropylacetamidinate, C8H17N2"}, "face": "CoSi₂(111)", "about": "Part of a network of reactions for the thermal atomic layer deposition of CoSi2 on itself. The slab was cut from the crystal at rev-vdW-DF2's lattice (a = 5.349 Å), and is 10.7 Å thick, with its lowest 50% of atoms held and Si outermost. In rev-vdW-DF2 it had the lowest surface energy of 18 endings of 9 low-index faces that aren't polar, each in its smallest cell, at chemical potentials midway between those of the film's equilibria with its two neighbouring solids. In rev-vdW-DF2's tests of this slab with Cl, CO and an adatom, a finer k-mesh than the energies' moved an energy of adsorption by up to 0.02 eV (1.6%), a wider cell (where the site was the same) by 0.01 eV (1.2%), and more held layers by 0.09 eV (7.5%), where the percentages are of those energies' mean size.", "method": "Plane-wave PAW DFT in our DFT code. rev-vdW-DF2 made the structures and vibrations, from starts that learned potentials proposed, and r²SCAN+rVV10, optB88-vdW and RPBE are single points on those structures. optB88-vdW is close kin to rev-vdW-DF2, so their agreement shows little, and RPBE has no dispersion, so it binds large fragments too weakly. A star marks what is adsorbed. Each fragment is alone in its cell on a clean face, where a film that grows is crowded and rough. Energies are electronic, with no zero-point energy unless they say so. The slab is Co48Si96, with its lowest 72 atoms held, in a cell of 1.49 nm² by 32.5 Å, with a dipole correction. Its k-mesh is 2×2 shifted for structures and 3×3 shifted for energies, which are extrapolated from a Gaussian smearing of 0.2 eV. Each energy had a search for lower electronic states. rev-vdW-DF2's also tested for a magnet, and the other methods have spin only where it found one. Wavenumbers are with the slab held still, so by the reduced mass the stretch of a bond to one of its atoms is too low, by up to about half where that atom is much the lighter. Reactants and products are each at their lowest found, and apart, from runs that aren't among those timed here. For a metal complex that any cycle doses, a whole silane, H2, O2, O3 and N2O, that is only among the forms in which it lands from the gas. Free molecules and solids were relaxed in rev-vdW-DF2 too, in cells and meshes of their own, and each method has one cutoff for them and the slab. Atoms count as bonded within 1.22 times the sum of their covalent radii plus 0.1 Å, and hollows of different stacking aren't told apart.", "search": "The learned potential PET-MAD began 36 scans and 80 guesses with the bonds half made, and refined the lowest, which it also tried at 24 other places. Another learned potential climbed from 32 copies of the lowest tops. DFT tried 5 of the lowest paths, and a lower one may exist. Moves between sites and conformers are taken to be faster than the step. One calculator jumped between all these structures, which is the likely cause of any warning on its trajectory's energy.", "known_errors": ["Against 15 barriers of small molecules on Ru, Rh, Ir and NiAl, derived from measurements (three are those of functionals that match molecular beams, one of them RPBE), the mean absolute error was 0.41 eV (46% of the mean size) in rev-vdW-DF2, 0.50 (55%) in r²SCAN+rVV10, 0.35 (39%) in optB88-vdW and 0.16 (18%) in RPBE. On average rev-vdW-DF2 put the 7 from the gas 0.56 eV (77%) too low, the 5 splittings on the surface 0.29 eV (31%) too low and the 3 recombinations 0.28 eV (22%) too high. In rev-vdW-DF2, 29 differences between them of over 0.2 eV (0.87 on average) were 58% off, and 86% had the right sign. So rev-vdW-DF2 missed our pass mark (0.2 eV and 25%, with differences under 50% off and 85% right in sign). RPBE met it. Trends between faces are barely tested. No measured case had a halogen, a precursor or a large ligand, or was on Mo or a silicide.", "A random 162 steps were searched again on PET-MAD alone, about three times as hard and from another seed. In rev-vdW-DF2 its top was over 0.1 eV lower (about 14% of a typical barrier) in 24, and that much higher in 11. Only 10 of the lower ones were converged saddles that lead to the products, and those were at most 0.5 eV lower.", "As a test of the program alone, VASP made r²SCAN+rVV10 single points on the same structures for 1099 steps of smaller fragments without spin. Its barriers differed from our DFT code's by a mean 0.004 eV (0.6% of their mean size), and by at most 0.03."], "outcome": "The top is a saddle that was converged on DFT's forces, with a negative curvature along its mode. DFT relaxations from its two sides gave the structures before and after it. Those could stop at 0.05 eV/Å, so either may be a shelf and no true minimum.", "in_rev-vdW-DF2": {"apart": {"SiI3N(C(CH3)(NCH(CH3)2))(CH(CH3)2)*": "I to 1 Si", "iPr-amd*": "N to 1 Si; N to 1 Co and 1 Si", "SiI3*": "I to 1 Si (×3); Si to 1 Co and 3 Si"}, "along_the_path": {"before": {"eV_against_the_top_on_the_structures_mesh": -1.91, "parting_N17–Si28_Å": 1.73, "bonded": "N to 1 Si"}, "top": {"eV_against_the_top_on_the_structures_mesh": 0.0, "parting_N17–Si28_Å": 2.97, "bonded": "N to 1 Si"}, "after": {"eV_against_the_top_on_the_structures_mesh": -1.85, "parting_N17–Si28_Å": 7.02, "bonded": "N to 1 Si (×2); I to 1 Co and 1 Si"}}, "at_the_top": {"bonds_to_the_slab_Å": {"N6–Si(s)": [1.83]}, "own_bonds_Å": {"C1–C5": 1.51, "C5–N6": 1.42, "N6–C7": 1.49, "C7–C9": 1.51, "C7–C13": 1.53, "C5–N17": 1.29, "N17–C18": 1.46, "C18–C20": 1.53, "C18–C24": 1.54, "Si28–I29": 2.51, "Si28–I30": 2.51, "Si28–I31": 2.52}, "bader_charge_e": -0.69, "bader_charges_e": {"C1": 0.0, "C5": 0.98, "N6": -1.33, "C7": 0.33, "C9": 0.0, "C13": 0.01, "N17": -1.12, "C18": 0.36, "C20": 0.02, "C24": 0.03, "Si28": 1.07, "I29": -0.38, "I30": -0.36, "I31": -0.37}, "work_function_eV": {"clean": 5.15, "with_it": 5.17}, "moment_of_the_cell_μB": 0.52, "largest_move_of_a_slab_atom_Å": 0.41}}, "notes": ["SiI3N(C(CH3)(NCH(CH3)2))(CH(CH3)2)* is taken as it lands from the gas, with no full bond from its Si to the slab. A form with one may be much lower, and may be the one in which it lands on another face.", "Whatever has over nine atoms other than H is in a wider cell than the rest. Each energy is taken against its own cell's clean slab.", "In RPBE the reactant lies above the free molecule at this structure, so that method's rates here mean little."], "run_times": ["a search for a fragment's poses with the learned potential PET-MAD (175 atoms): 2,680 s on 16 vCPUs (Intel Xeon).", "a search for a step's saddles with the learned potential PET-MAD (175 atoms): 8,750 s on 16 vCPUs (AMD EPYC).", "rev-vdW-DF2 search for a saddle and its ends in our DFT code, with the learned potential PET-MAD choosing the steps, 2 runs (175 atoms): 1,830 to 3,041 s each on 16 vCPUs (AMD EPYC).", "rev-vdW-DF2 relaxation of a slab in our DFT code (144 atoms): 66 s on 16 vCPUs (AMD EPYC).", "rev-vdW-DF2 single point on a slab in our DFT code, with a search for lower electronic states, 2 runs (144 atoms): 60 to 1,270 s each on 16 vCPUs (AMD EPYC).", "r²SCAN+rVV10 single point on a slab in our DFT code, with a search for lower electronic states (144 atoms): 393 s on 16 vCPUs (AMD EPYC).", "optB88-vdW single point on a slab in our DFT code, with a search for lower electronic states (144 atoms): 122 s on 16 vCPUs (AMD EPYC).", "RPBE single point on a slab in our DFT code, with a search for lower electronic states (144 atoms): 95 s on 16 vCPUs (AMD EPYC).", "searches for saddles and their ends with a learned potential, and not DFT (175 atoms): 64 s on one shared H100.", "a run of our DFT code that needed more memory (175 atoms): 1,259 s on 16 vCPUs (Intel Xeon).", "rev-vdW-DF2 single point on a slab in our DFT code, with a search for lower electronic states (175 atoms): 1,300 s on 32 vCPUs (AMD EPYC).", "r²SCAN+rVV10 single point on a slab in our DFT code, with a search for lower electronic states (175 atoms): 581 s on 32 vCPUs (AMD EPYC).", "optB88-vdW single point on a slab in our DFT code, with a search for lower electronic states (175 atoms): 830 s on 32 vCPUs (AMD EPYC).", "RPBE single point on a slab in our DFT code, with a search for lower electronic states (175 atoms): 532 s on 32 vCPUs (AMD EPYC).", "rev-vdW-DF2 force constants of an adsorbate by finite differences in our DFT code, 6 runs (175 atoms): 976 to 3,689 s each on 16 vCPUs (AMD EPYC, Intel Xeon)."]}